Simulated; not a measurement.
{"formula": "Ni4Rh4Zn", "space_group": "I4/mmm", "property": "magnetocrystalline anisotropy and orbital moments", "method": {"name": "r²SCAN with spin–orbit coupling, in the projected form, by second variation, summed by tetrahedra, without the spins' canting", "program": "dft", "known_error": "On 20 ferromagnetic metals in our tests, given their measured structures and orders, it had the measured easy direction for 16 and the anisotropy constant within a factor of two for 10, but another order can reverse its sign. r²SCAN has no unique form for spins that can tilt. On 60 random magnets with small cells, in the DFT code but with smearing, older PAW data and coarser k-meshes, the spin–orbit part in its multicollinear form, which we trust less, differed from the projected form's by a median of 21%, and had the other sign for 6."}, "notes": ["The anisotropy field is 2K/M, the magnetic hardness is √(K/μ₀M²), and the bound on the energy product is for a coercivity as large as that field.", "The anisotropy is for 0 K, and includes the dipolar energy. We haven't tested the orbital moments against measurements.", "The remaining notes are on the crystal's structure and ground state.", "r²SCAN can give a metal moments that are too large, or that the real one lacks, and can choose the wrong order."], "caution": "The crystal's structure or ground state is in some doubt; see the notes after the results.", "values": {"anisotropy_constant_MJ_per_m3": 2.2, "anisotropy_energy_meV_per_magnetic_atom": 0.19, "easy_axis": "c", "direction_is_clear_of_the_k_point_error": true, "anisotropy_field_T": 7.6, "magnetic_hardness_parameter": 2.28, "bound_on_the_energy_product_kJ_per_m3": 105, "spin_magnetisation_T": 0.73, "orbital_moments_μB": {"spins along c": {"Ni": 0.053, "Rh": 0.067}, "spins along a": {"Ni": 0.057, "Rh": 0.068}}}, "structure": {"cell": {"a": 7.851, "c": 3.658}, "sites": [["Ni", "8i", 0.3407, 0, 0], ["Rh", "8h", 0.3309, 0.3309, 0], ["Zn", "2a", 0, 0, 0]], "relaxed_in": "r²SCAN", "starting_structure": "a calculated one from the Alexandria database"}, "ground_state": {"method": "r²SCAN", "program": "dft", "energy_above_hull_meV_per_atom": 55, "magnetic_order": "ferromagnetic"}, "notes_on_the_results": {"notes": ["Spin–orbit coupling is added to the collinear state by second variation. In r²SCAN the spin moments within atomic spheres are Ni 0.90, Rh 0.96 μB. The magnetic atoms are taken to be those of Ni and Rh.", "The easy axis is c. Spins at right angles to it, along a, cost 0.194 meV per magnetic atom more, so K = 2.20 MJ/m³, to within about 0.11 from the k-points and how they are summed.", "In meV per magnetic atom, the energy along a less that along c is made of +0.213 from spin–orbit coupling in second variation with smearing, −0.020 from removing the smearing and +0.000 from the dipolar fields between the atoms (without a sample's shape). Half the change in each element's spin–orbit energy is Ni −0.012, Rh +0.220, Zn +0.000. That splits what two elements cause together equally between them, and would add up to the first part if second order were exact.", "Orbital moments are means over a site's atoms, projected on orthogonalised (Löwdin) atomic orbitals, in second variation, and positive where parallel to the atom's spin.", "The dipolar part is summed over the spin density of the run without spin–orbit coupling. It leaves out each atom's field on itself, taking an atom to be all the points that lie nearest to it.", "In its projected form, r²SCAN sees the spin density only along the direction that is being tested, so a tilt of the spins away from that direction has no exchange field. Symmetry lets the spins cant when they lie along some of these directions. The projected form leaves out the energy of that canting, which can exceed the whole anisotropy, and reverse its sign.", "The finest k-mesh has 2,880 points. The directions' energies are summed on it by tetrahedra, which have no smearing but converge more slowly with the k-mesh. The density, the spin and orbital moments and the elements' shares have a Gaussian smearing of 0.1 eV. The PAW data and the cutoff, of 528 eV, are the defaults of the DFT code.", "The remaining notes are on the crystal's structure and ground state.", "The ground state leaves out spin–orbit coupling, which is strong on Rh, and can change or remove the moments, and with them the order and any gap."]}, "run_times": {"this_property": ["r²SCAN single point (9 atoms, 360 k-points, spin-polarised): 27 s on 4 vCPUs (Intel Xeon).", "NumPy and SciPy, dipolar sum over the spin density: 6 s on 4 vCPUs (Intel Xeon).", "r²SCAN single point with force-theorem magnetic anisotropy, continued from the converged state (9 atoms, 360 k-points, 2,880-point k-mesh for the non-self-consistent bands, spin-polarised): 4.0 min on 4 vCPUs (Intel Xeon).", "Together these used 18 vCPU-minutes."]}}